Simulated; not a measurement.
{"formula": "Hf2V3Ir", "space_group": "R-3m", "property": "orbital make-up of the electronic states", "method": {"name": "r²SCAN, with Löwdin's projections of the states", "program": "our DFT code", "known_error": "In our tests on 61 crystals, our DFT code and VASP agreed within 0.05 eV on a centre and 1 point on a share nine times in ten, but another choice of orbitals often changes a share by 10 to 60% of itself, and typically moves a centre by 0.1 eV, or by 0.3 for an early metal's d and 0.7 for a metal's p."}, "notes": ["Our DFT code projects the states on free atoms' orbitals, made orthogonal by Löwdin's method, and our own script averages over energy, so counts and shares are approximate.", "A shell's centre is the mean energy of the middle 80% of its filled states, over all its element's atoms, and its marks are the means around their 10% and 90% points. Its count includes its share of the bonds, so a formally empty shell has one too.", "Energies are from the Fermi level, and states are counted down to −12 eV, or −17 for Hf 5d and V 3d. A shell may have gaps between its marks, so its centre is a mean and needn't be a level. Weight in a distant band can pull a mark far out, and the centre too.", "Densities of states are of both spins, and are converged to about 5%, except beside narrow peaks and in dips. Those at the Fermi level are averaged over about 0.1 eV, so beside a steep edge they take in its tail.", "The rest of the states lies in shells that aren't named, such as most elements' outer s, or in no orbital, as between the atoms. Most metals' empty p shells aren't projected on, so their neighbours' counts and shares take in part of that weight.", "These states are calculated without spin–orbit coupling, which would split Hf 5d and Ir 5d."], "values": {"filled_shells": {"Hf 5d": {"electrons_per_atom": 3.1, "centre_eV": -1.78, "lower_mark_eV": -4.3, "upper_mark_eV": -0.5}, "V 3d": {"electrons_per_atom": 3.9, "centre_eV": -1.48, "lower_mark_eV": -3.9, "upper_mark_eV": -0.5}, "Ir 5d": {"electrons_per_atom": 7.8, "centre_eV": -3.8, "lower_mark_eV": -4.7, "upper_mark_eV": -2.3}}, "states_at_the_fermi_level_per_eV_per_atom": 0.4, "mean_states_per_eV_per_atom_in_ranges_from_the_fermi_level": {"−1.5 to 0 eV": 1.34, "−0.3 to 0 eV": 0.35, "0 to 0.3 eV": 0.6, "0 to 1.5 eV": 1.02}, "shares_at_the_fermi_level_percent": {"V 3d": 66, "Hf 5d": 17, "Ir 5d": 6, "the rest": 11}, "states_at_the_fermi_level_per_eV_per_atom_of_its_element": {"Hf 5d": 0.21, "V 3d": 0.53, "Ir 5d": 0.14}}, "structure": {"cell": {"a": 5.135, "c": 12.724}, "sites": [["Hf", "6c", 0, 0, 0.375], ["V", "9d", 0.5, 0, 0.5], ["Ir", "3a", 0, 0, 0]], "relaxed_in": "r²SCAN", "starting_structure": "a calculated one from the Alexandria database"}, "ground_state": {"method": "r²SCAN", "program": "our DFT code", "energy_above_hull_meV_per_atom": 0, "magnetic_order": "none"}, "notes_on_the_results": {"notes": ["Within 1.5 eV of the Fermi level the density of states, per eV and atom and averaged over about 0.1 eV, is highest (2.23) at −0.80 eV. It stays above half of that from −1.13 to −0.38 eV. Within 1.5 eV of the Fermi level it is lowest (0.35) at −0.15 eV."]}, "run_times": {"this_property": ["Our DFT code, r²SCAN single point with density of states (6 atoms, 9×9×9 k-mesh, 16×16×16 k-mesh for the density of states): 15 s on 16 vCPUs (AMD EPYC)."]}}